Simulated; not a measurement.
{"formula": "Ba5Nb4O15", "space_group": "P-3m1", "property": "relaxed structure and ground state", "method": {"name": "PBE", "program": "VASP 6.6.1", "in_general": "The crystal is relaxed with density functional theory in VASP, a plane-wave PAW code, using PBE, a GGA functional, with spin. DFT starts from a learned potential's guess (PET-MAD or PET-OMat) where that lies near the starting structure, and from the starting structure too where the guess goes far. A few collinear magnetic orders are tried wherever a moment survives, and the relaxation keeps the starting symmetry unless such an order lowers it. All this is at 0 K, for perfectly ordered crystals, without zero-point energy, spin–orbit coupling, a Hubbard U or long-range dispersion forces. VASP gives the energies, forces and stresses, and our own optimiser moves the atoms and the cell, with the stress corrected for the finite cutoff."}, "structure": {"cell": {"a": 5.846, "c": 11.916}, "sites": [["Ba", "1a", 0, 0, 0], ["Ba", "2d", "1/3", "2/3", 0.2082], ["Ba", "2d", "1/3", "2/3", 0.5704], ["Nb", "2c", 0, 0, 0.3163], ["Nb", "2d", "1/3", "2/3", 0.8952], ["O", "3e", 0.5, 0, 0], ["O", "6i", 0.1633, 0.8367, 0.3866], ["O", "6i", 0.1697, 0.8303, 0.8086]], "relaxed_in": "PBE", "starting_structure": "a measured one from the Crystallography Open Database", "before_relaxation": {"space_group": "P-3m1", "cell": {"a": 5.795, "c": 11.788}, "sites": [["Ba", "1a", 0, 0, 0], ["Ba", "2d", "1/3", "2/3", 0.2086], ["Ba", "2d", "1/3", "2/3", 0.5728], ["Nb", "2c", 0, 0, 0.3187], ["Nb", "2d", "1/3", "2/3", 0.8959], ["O", "3e", 0.5, 0, 0], ["O", "6i", 0.163, 0.837, 0.3858], ["O", "6i", 0.1707, 0.8293, 0.8065]]}}, "values": {"volume_Å3_per_atom": 14.69, "density_g_per_cm3": 6.11, "formation_energy_eV_per_atom": -2.93, "band_gap_eV": 2.76, "least_direct_gap_eV": 2.77, "magnetic_order": "none"}, "measured": ["Measured at 298 K: a = 5.795 Å and c = 11.788 Å (Hojamberdiev et al., Dalton Transactions, 2016; COD 7039788). The relaxed volume is 2.9% larger. In the measured cell, the relaxed fractional coordinates put every atom within 0.03 Å of its measured place."], "notes_on_the_results": {"notes": ["Relaxed Ba₅Nb₄O₁₅: space group P-3m1, 24 atoms in the primitive cell, 14.69 Å³ per atom, 6.11 g/cm³", "Neighbours: Ba1 and Ba2 have 12 O at 2.74 to 3.00 Å [BaO₁₂ cuboctahedron]. Ba3 has 12 O (3 at 2.79, 6 at 2.97 and 3 at 3.29 Å) [BaO₁₂ anticuboctahedron]. Nb1 has 6 O (3 at 1.85 and 3 at 2.27 Å) [NbO₆ octahedron, uneven bonds, angles 82 to 101°]. Nb2 has 6 O (3 at 1.95 and 3 at 2.10 Å) [NbO₆ octahedron, angles 88 to 95°]. O1 has 2 Nb at 2.10 Å (180° apart) and 4 Ba (2 at 2.92 and 2 at 3.00 Å). O2 has 1 Nb at 1.85 Å and 4 Ba (1 at 2.74, 1 at 2.79 and 2 at 2.97 Å). O3 has 2 Nb at 1.95 and 2.27 Å (171° apart) and 4 Ba (1 at 2.86, 2 at 2.93 and 1 at 3.29 Å). The shortest Ba–Nb distance is 3.59 Å and Ba–Ba 3.77 Å.", "Formation energy: −2.930 eV per atom, from bcc Ba (space group Im-3m), bcc Nb (space group Im-3m) and O₂ molecules.", "Magnetism: no moments survive from a start with parallel spins.", "Band gap (PBE): 2.76 eV, indirect, from A to Γ. At their nearest, the two edges' k-points lie 0.26 Å⁻¹ apart. The least direct gap is 2.77 eV, at Γ."]}, "run_times": {"this_calculation": ["VASP, PBE single point, 2 runs (24 atoms): 2.1 min (75 k-points) and 6.6 min (36 k-points, spin-polarised, light settings) on 32 vCPUs (AMD EPYC).", "The learned potential PET-OMat, finite-difference Hessian to precondition DFT's relaxation (24 atoms): 14 s on 4 vCPUs (AMD EPYC).", "VASP, PBE relaxation (24 atoms, 36 k-points, 3 steps): 4.2 min on 32 vCPUs (AMD EPYC).", "VASP, PBE single point with band energies (24 atoms, 36 k-points, bands at 71 k-points): 10 min on 32 vCPUs (AMD EPYC).", "Together these used 12 vCPU-hours."]}}